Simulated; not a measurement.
{"formula": "Cu2CdSnS4", "space_group": "Pmn2_1", "property": "point defect", "of": {"defect": "Cu vacancy"}, "method": {"name": "DD-RSH-CAM supercell at one k-point, with the atoms held where r²SCAN left them after a search in PBEsol, and corrected for its size", "program": "VASP 6.6.1, with our DFT code for the band gap and the permittivities, and pydefect 0.10.1 for the correction"}, "notes": ["A shallow level's depth isn't the hybrid's own, since the model takes its mass and permittivity from the study in r²SCAN.", "The remaining notes are on the crystal's structure and ground state.", "r²SCAN puts Cu's and Ag's filled d levels too high, so such a compound's gap is typically 0.6 to 1.1 eV too narrow, and can close."], "caution": "Some of these results are doubtful; see the notes after them.", "structure": {"cell": {"a": 7.853, "b": 6.719, "c": 6.43}, "sites": [["Cu", "4b", 0.2504, 0.1677, 0], ["Cd", "2a", 0, 0.3335, 0.5015], ["Sn", "2a", 0, 0.6737, 0.9994], ["S", "2a", 0, 0.3235, 0.8981], ["S", "2a", 0, 0.6951, 0.3787], ["S", "4b", 0.257, 0.1477, 0.3573]], "relaxed_in": "r²SCAN", "starting_structure": "a guess, made by putting other elements into a known structure and scaling its cell"}, "values": {"host_band_gap_eV": 1.56, "stable_charges": [0, -1], "transition_levels": [{"charges": "0/-1", "above_valence_band_eV": 0.07, "below_conduction_band_eV": 1.49, "kind": "shallow acceptor"}]}, "ground_state": {"method": "r²SCAN", "program": "our DFT code", "energy_above_hull_meV_per_atom": 9, "magnetic_order": "none"}, "notes_on_the_results": {"notes": ["Those differ slightly, which adds to the error of any difference between the runs, and can by itself fail a check.", "Charges from +1 to −1 were calculated, in a supercell of 64 atoms whose images lie 12.2 Å apart. There, at one mean-value k-point, away from Γ, VASP relaxed six defect structures with PBEsol, and then, with r²SCAN, the best at each charge that the defect held. A relaxation stops, often at its first step in the second functional, once it is predicted to gain under 4 meV more in the first or 8 meV in the second, and that gain is counted. One that runs out of steps may have up to 50 meV left. The size correction (after Kumagai and Oba) uses a static permittivity of 10.8 to 11.8 by axis, from our DFT code's perturbation theory with r²SCAN. That functional gives this crystal a direct gap of only 0.33 eV, so the permittivity is a rough one, from a coarse k-mesh that avoids the points of high symmetry.", "VASP then ran DD-RSH-CAM on two of the defect's structures and on the perfect cell, with the atoms held. Those are the states that were stable in r²SCAN or might become so, and the hybrid hasn't tested any other charge. The valence-band top is the perfect cell's highest level, moved by r²SCAN's step from its k-point to the true top, and the gap of 1.6 eV is DD-RSH-CAM's by our DFT code. These values leave out spin–orbit coupling, which narrows the ground state's gap by 0.02 eV. DD-RSH-CAM's share of exact exchange falls from 100% at short range to 11% at long range, which is the inverse of the crystal's electronic permittivity, and is half way between at 0.4 Å. In our tests DD-RSH-CAM gives Cu₂O its measured gap, but makes those of CuCl, CuBr and CuI 0.5 to 0.8 eV too wide.", "As the Fermi level rises through the gap, the defect's charge goes from 0 to −1. (0/−1) is shallow: no deeper state of its hole was found, and a hydrogen-like model with a calculated band mass of 0.66 free-electron masses binds it by roughly 0.072 eV. No positive state was found to be stable in the gap.", "Counting from the valence-band top, the study from r²SCAN's energies, in HSE06's gap of 1.1 eV, has (0/−1) shallow, about 0.072 eV from the valence-band top by a hydrogen-like model.", "At a charge of −1, its 4 nearest S (at first 2.31 Å away) move by under 0.05 Å on average.", "In DD-RSH-CAM some of the charge is in a band at a charge of 0, so that state is left out.", "These further numbers aren't settled. A state at a charge of 0 isn't counted, since some of the charge is in a band. If it is counted, then by DD-RSH-CAM's own states, at 0 and −1, (0/−1) lies 0.22 eV above the valence-band top. The energy of so spread a hole depends on the cell. At its one k-point, the perfect crystal's highest filled level lies 0.12 eV below the valence-band top, and the hole gains up to 0.18 eV by exchange with itself.", "Another form of this crystal is 3 meV per atom lower, so this one may be unstable to a distortion that this supercell can't hold."], "on_the_method": {"known_error": "This sort of defect wasn't checked systematically, but donors' levels deeper than 0.1 eV were 0.4 eV from measured ones on average, and anion vacancies' 0.2 eV."}}, "run_times": {"this_property": ["Our DFT code, r²SCAN DFPT permittivity and Born charges with their ground state (16 atoms, 120 k-points, further k-points of its own for the field's response): 2.6 min on 16 vCPUs (AMD EPYC).", "Our DFT code, RPA@r²SCAN dielectric matrix at one q-point with its ground state (16 atoms, 2 k-points, 1,415 empty bands, 150 eV screening cutoff): 74 s on 16 vCPUs (Intel Xeon).", "Our DFT code, DD-RSH-CAM single point (16 atoms, 54 k-points): 6.6 min on 16 vCPUs (Intel Xeon).", "Our DFT code, DD-RSH-CAM's screened stand-in single point with band energies (16 atoms, 54 k-points, bands at 1 k-point): 8.1 min on 16 vCPUs (Intel Xeon).", "Our DFT code, r²SCAN single point (16 atoms, 36 k-points): 21 s on 4 vCPUs (Intel Xeon).", "Our DFT code, HSE06 single point with band energies (16 atoms, 54 k-points, bands at 1 k-point): 5.2 min on 16 vCPUs (Intel Xeon).", "Our DFT code, r²SCAN single point with band energies (16 atoms, 64 k-points, bands at 4 k-points): 25 s on 4 vCPUs (Intel Xeon).", "Our DFT code, r²SCAN DFPT permittivity and Born charges with their ground state (16 atoms, 36 k-points): 6.5 min on 16 vCPUs (Intel Xeon).", "Our DFT code, r²SCAN DFPT Γ-point phonons with their ground state (16 atoms, 36 k-points): 57 min on 16 vCPUs (Intel Xeon).", "pydefect, finite-size charge corrections, 6 runs: 2 to 3 s each on 4 vCPUs, summing to 16 s.", "Its runs, timed or not, include those on the perfect crystal, and the semilocal search for the defect's structures."]}}